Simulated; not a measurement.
{"formula": "BaYGa", "space_group": "Cmcm", "property": "magnetic ground state among collinear orders", "method": {"name": "r²SCAN+rVV10", "program": "dft", "known_error": "On metals with no moment on V to Ni or in an f shell in our tests, it told rightly whether a magnet has a net moment or is an antiferromagnet in 4 of 7, gave moments to 7 of 18 that have no magnetic order, and made weak magnets' moments several times too large. Its competing phases and elements may have used any of our builds. Put on one zero, their energies agreed within 0.13 meV per atom in nine of ten, but about one magnetic run in fifty ended in another state."}, "notes": ["The moments are spins alone, and a site's is that within a sphere whose radius is about 0.4 of its atom's shortest bond."], "caution": "Some of these results are doubtful; see the notes after them.", "structure": {"cell": {"a": 4.285, "b": 25.161, "c": 4.078}, "sites": [["Ba", "4c", 0, 0.1771, 0.25], ["Y", "4c", 0, 0.4421, 0.25], ["Ga", "4c", 0, 0.0331, 0.25]], "relaxed_in": "r²SCAN+rVV10", "starting_structure": "a calculated one from the Alexandria database"}, "values": {"magnetic_order": "antiferromagnetic", "kind_of_order_is_decided_in_this_method": false, "net_moment_μB_per_formula_unit": 0.0, "site_moments_μB": {"Ba": [0.09, -0.09], "Y": [0.09, -0.09], "Ga": [0.01, -0.01]}, "list_of_orders": [{"order": "parallel spins", "energy_meV_per_magnetic_atom": 0}, {"order": "the ground state's order (spins opposed in all of the Y–Y pairs at 3.53 Å and none of the Ba–Y pairs at 4.17 Å)", "energy_meV_per_magnetic_atom": 2.9}, {"order": "spins opposed in all of the Y–Y pairs at 3.53 Å and all of the Ba–Y pairs at 4.17 Å", "energy_meV_per_magnetic_atom": 10.9}]}, "ground_state": {"method": "r²SCAN+rVV10", "program": "dft", "energy_above_hull_meV_per_atom": 104}, "notes_on_the_results": {"notes": ["By their coarse meshes of k-points, the list's energies can be several meV off.", "The magnetic order is undecided, since the lowest states are too close to rank with confidence. The values are for one of them. Spins are opposed in all of the Y–Y pairs at 3.56 Å and in none at 4.08 Å. Each spin is spread over several atoms or lies between them. The spin density's absolute value adds up to 1.00 μB per formula unit, and the moments within atomic spheres, without their signs, to 0.19. The state that counts as parallel spins has a net moment of 0.11 μB per formula unit, though part of that state's own spin density is opposed, so that its absolute value adds up to 1.02. DFT often gives a metal weak moments that the real one lacks, so this one's may not be real.", "This is the lowest state found from nine collinear starts. The list's distances and energies, per Y, are from rougher runs with fewer k-points, on the structure relaxed from parallel spins. With the two compared states relaxed and with the full k-points, this state lies 10.9 meV per Y below parallel spins. Most of the moment lies outside the spheres of the atoms that count as magnetic, so these energies aren't couplings between those atoms' spins. The list leaves out the starts that lost their opposed spins, or that were compared only on other k-points, and some higher states.", "This order ends lower than in the list, after a relaxation that strains the crystal by up to 2.3%."]}}